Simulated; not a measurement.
{"formula": "V2Mo3Cr4", "space_group": "P-3m1", "property": "plasma frequency and Fermi velocity", "method": {"name": "r²SCAN", "program": "The DFT code and BoltzTraP2 26.3.1", "known_error": "In our tests on 28 metals, its plasma frequencies missed the measured ones by 13% in the median and were mostly too high, most of all in the magnets Fe and FeSn, at 1.7 and 2.6 times the measured."}, "notes": ["BoltzTraP2 interpolated the bands from 5379 irreducible k-points. The sums over the Fermi surface are at 300 K, without spin–orbit coupling. The plasma frequency is Drude's, unscreened. All electrons are taken to have one mean free path λ, which isn't calculated. Correlations that make electrons heavier are left out.", "These are the figures of the magnetic order that is given, and can change much with that order.", "The remaining notes are on the crystal's structure and ground state.", "r²SCAN puts the magnetic metals Cr, Fe and Co too low in energy beside many of their compounds, so one that has been made can seem unstable, most of all where that element is among its competing phases.", "r²SCAN can give a metal moments that are too large, or that the real one lacks, and can choose the wrong order."], "structure": {"cell": {"a": 4.254, "c": 7.803}, "sites": [["V", "2d", "1/3", "2/3", 0.2169], ["Mo", "1a", 0, 0, 0], ["Mo", "2d", "1/3", "2/3", 0.5591], ["Cr", "2c", 0, 0, 0.3303], ["Cr", "2d", "1/3", "2/3", 0.8903]], "relaxed_in": "r²SCAN", "starting_structure": "a calculated one from the Alexandria database"}, "values": {"plasma_frequency_eV": 3.93, "rms_fermi_velocity_1e5_m_per_s": 3.88, "resistivity_times_mean_free_path_1e-16_ohm_m2": 14.5, "lowest_plasma_frequency_eV": 3.55, "highest_plasma_frequency_eV": 4.1, "resistivity_times_mean_free_path_along_best_axis_1e-16_ohm_m2": 13.7, "resistivity_times_mean_free_path_along_worst_axis_1e-16_ohm_m2": 16.4}, "ground_state": {"method": "r²SCAN", "program": "dft", "energy_above_hull_meV_per_atom": 134, "magnetic_order": "antiferromagnetic"}, "notes_on_the_results": {"notes": ["The plasma frequency is 4.10 eV in the ab plane and 3.55 along c, with a root mean square of 3.93. On their own k-mesh, these sums have 0.53 states per eV and atom at the Fermi level.", "The resistivity times λ is 13.7 × 10⁻¹⁶ Ω m² in the ab plane and 16.4 along c, with a harmonic mean of 14.5."]}, "run_times": {"this_property": ["r²SCAN single point with band energies, 29 runs (18 atoms, 450 k-points, spin-polarised): from 28 s (bands at 42 k-points) to 2.0 min (bands at 385 k-points) on 16 vCPUs, summing to 42 min.", "BoltzTraP2, band interpolation and Boltzmann transport, 5 runs (18 atoms, 18 bands): from 5 s (101 irreducible k-points) to 32 s (1,693 irreducible k-points) on 4 vCPUs (AMD EPYC), summing to 62 s.", "BoltzTraP2, band interpolation and Boltzmann transport (18 atoms, 18 bands, 5,379 irreducible k-points): 2.2 min on 32 vCPUs (AMD EPYC).", "Together these used 12 vCPU-hours."]}}